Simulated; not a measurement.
{"material": "Pd₅B₂ on AlN(0001)", "family": "contacts to nitride semiconductors", "design": {"semiconductor": "AlN", "face": "(0001)", "contact": "Pd5B2"}, "name": "Pd₅B₂ on AlN(0001)", "semiconductor": "AlN", "semiconductor_face": "(0001)", "contact": "Pd5B2", "contact_structure": "relaxed from COD 1525620", "contact_space_group": "C2/c", "spin": "none, so any magnetic order is left out", "terminating_element": null, "segregated_element": null, "method": "Periodic cells of alternating semiconductor and contact, each with two interfaces and its own orientation of the contact, which takes the strain. The learned potential PET-MAD chose each cell's endings and arrangement. Our DFT code then relaxed all but the semiconductor's middle in r²SCAN (PAW, 480 eV). A barrier joins r²SCAN's Fermi level to the bulk's HSE06 band edges through the electrostatic potential in that middle, with spin–orbit coupling in the valence edge. It is the named face's, and the interface energy is the mean of that face's and the opposite one's. The interface energy is against the bulk semiconductor and the strained contact, whose strain energy is the learned potential's, at the chemical potentials given, which are in the middle of any range that is left free, and against the pure element for any added atoms. That with no reservoir has each cell at the potentials that favour it least, of those that the two crystals allow. A relaxation has settled once its forces are under 0.12 eV/Å and the next step promises under 0.03 eV, or once they are under 0.35 eV/Å and two steps have gained under 0.03 eV.", "check_against_measurements": {"summary": "This method failed its comparison with measurements on such contacts. Against published electron barriers of 13 contacts on GaN and AlN, it was 1.16 eV off (root mean square), though studies of n-type and p-type layers differ by more than that among themselves. Within one study, the difference between two contacts was 1.00 eV off, which is worse than the 0.42 eV of predicting none. AlGaN₂, BN, most compounds and interface energies are unchecked. That comparison came before the search was made to favour stoichiometric faces, and a rerun of most of its cases was still worse than predicting none. The calculated gaps of GaN and AlN are 3.15 and 5.61 eV, against a measured 3.43 (Liu et al., MRS Proceedings) and 6.02 (Physical Review B 82, 075208, 2010). So these values are this method's, and aren't known to be a real contact's.", "properties": {}}, "notes": ["on this polar face the barrier is rough, as the potential's slope in the semiconductor's middle is followed in a straight line to the face", "every interface is clean and at 0 K; the search lets the outer 3 to 4 Å of each crystal mix, which for a reactive metal can take up most or all of the contact, as that may be only 11 Å thick", "the search is short and can miss the lowest arrangement, and the barriers have no image lowering or band bending", "the k-mesh is shifted to leave out the zone's centre, so states at a band's very edge aren't sampled; a negative barrier means that the Fermi level lies in the band, and its size is rough", "VASP supplied the band edges' small steps from the k-mesh to the true extrema, and the spin–orbit shift", "in choosing the cells, any more or less N than a stoichiometric face has was priced at whichever end of the semiconductor's range of chemical potentials favours it least", "the search could add or remove outer atoms, so the element that meets the contact needn't be the one that usually ends this face"], "electron_barrier_eV": 2.84, "hole_barrier_eV": 2.76, "hse06_band_gap_eV": 5.61, "interface_energy_J_per_m2": 1.81, "interface_energy_with_no_reservoir_J_per_m2": 1.81, "values_are": "means over the cells", "cells_without_a_result": 0, "barrier_standard_error_eV": 0.19, "barrier_standard_error_is": "from the 0.27 eV by which such a contact's cells usually scatter", "chemical_potentials_against_the_elements_eV": {"Al": -1.63, "N": -1.63, "Pd": -0.19, "B": -0.47}, "cells": [{"contact_face": "(100)", "contact_strains_percent": [-1.9, -6.2], "area_angstrom2": 50.1, "formula": "Al54B16N54Pd40", "electron_barrier_eV": 2.95, "hole_barrier_eV": 2.65, "interface_energy_J_per_m2": 1.54, "rough_electron_barrier_at_the_opposite_face_eV": 1.94, "k_mesh": [6, 4, 1], "largest_force_eV_per_angstrom": 0.017, "relaxation_settled": true, "thickest_mixed_layer_angstrom": 0.0, "contact_atoms": 56, "contact_atoms_over_3.6_angstrom_from_the_semiconductors": 36, "structure_from_the_learned_potential": {"lattice_angstrom": [[0.0, 5.38, 0.0], [-9.318, 0.0, 0.0], [-0.119, -0.447, 36.563]], "species": ["Pd", "Pd", "B", "B", "Pd", "Pd", "B", "B", "Pd", "Pd", "Pd", "Pd", "Pd", "Pd", "Pd", "Pd", "B", "B", "B", "B", "N", "N", "N", "N", "N", "N", "Al", "Al", "Al", "Al", "Al", "Al", "N", "N", "N", "N", "N", "N", "Al", "Al", "Al", "Al", "Al", "Al", "N", "N", "N", "N", "N", "N", "Al", "Al", "Al", "Al", "Al", "Al", "N", "N", "N", "N", "N", "N", "Al", "Al", "Al", "Al", "Al", "Al", "N", "N", "N", "N", "N", "N", "Al", "Al", "Al", "Al", "Al", "Al", "N", "N", "N", "N", "N", "N", "Al", "Al", "Al", "Al", "Al", "Al", "N", "N", "N", "N", "N", "N", "Al", "Al", "Al", "Al", "Al", "Al", "N", "N", "N", "N", "N", "N", "Al", "Al", "Al", "Al", "Al", "Al", "N", "N", "N", "N", "N", "N", "Al", "Al", "Al", "Al", "Al", "Al", "Pd", "Pd", "Pd", "Pd", "Pd", "Pd", "Pd", "Pd", "B", "B", "B", "B", "Pd", "Pd", "Pd", "Pd", "Pd", "Pd", "Pd", "Pd", "Pd", "Pd", "Pd", "Pd", "B", "B", "B", "B", "Pd", "Pd", "Pd", "Pd", "Pd", "Pd", "Pd", "Pd"], "cartesian_positions_angstrom": [[-5.052, 0.058, -15.314], [-8.928, 2.75, -15.316], [-3.156, 0.863, -15.064], [-1.506, 3.553, -15.056], [-4.302, 2.786, -15.087], [-0.361, 0.098, -15.086], [-6.219, 3.59, -15.069], [-7.762, 0.9, -15.067], [-2.534, 4.807, -13.578], [-2.129, 2.117, -13.572], [-6.916, 2.206, -13.508], [-7.061, 4.896, -13.506], [-4.607, 1.004, -12.808], [-0.056, 3.697, -12.808], [-9.262, 0.956, -12.313], [-4.716, 3.643, -12.311], [-7.994, 2.571, -11.698], [-5.979, 5.258, -11.694], [-3.354, 5.203, -11.658], [-1.304, 2.512, -11.655], [-7.758, 2.696, -10.283], [-6.218, 0.006, -10.28], [-3.096, 5.361, -10.263], [-1.562, 2.672, -10.261], [-9.314, 0.011, -10.212], [-4.663, 2.701, -10.211], [-6.178, 1.82, -9.689], [-7.8, 4.509, -9.69], [-1.507, 4.498, -9.683], [-3.152, 1.808, -9.684], [-4.667, 4.434, -9.619], [-9.309, 1.744, -9.62], [-6.224, 1.787, -7.802], [-7.754, 4.476, -7.802], [-1.561, 4.474, -7.799], [-3.099, 1.784, -7.799], [-4.661, 4.495, -7.762], [-9.316, 1.805, -7.762], [-9.317, 5.372, -7.178], [-4.661, 2.682, -7.178], [-1.559, 2.69, -7.159], [-7.759, 2.694, -7.158], [-6.219, 0.004, -7.158], [-3.101, 5.38, -7.158], [-6.214, 5.38, -5.279], [-7.763, 2.691, -5.279], [-3.104, 5.379, -5.279], [-4.66, 2.686, -5.29], [0.0, -0.004, -5.29], [-1.556, 2.689, -5.279], [-7.766, 4.483, -4.668], [-0.0, 1.791, -4.673], [-4.659, 4.481, -4.673], [-6.211, 1.793, -4.668], [-1.552, 4.482, -4.669], [-3.108, 1.793, -4.669], [-7.765, 4.483, -2.781], [0.0, 1.793, -2.781], [-4.659, 4.483, -2.781], [-6.212, 1.793, -2.781], [-1.553, 4.483, -2.781], [-3.106, 1.793, -2.781], [-6.212, 5.38, -2.193], [-7.765, 2.69, -2.193], [-3.106, 5.38, -2.193], [-4.659, 2.69, -2.193], [0.0, 0.0, -2.193], [-1.553, 2.69, -2.193], [-6.212, 5.38, -0.294], [-7.765, 2.69, -0.294], [-3.106, 5.38, -0.294], [-4.659, 2.69, -0.294], [0.0, 0.0, -0.294], [-1.553, 2.69, -0.294], [-7.765, 4.483, 0.294], [0.0, 1.793, 0.294], [-4.659, 4.483, 0.294], [-6.212, 1.793, 0.294], [-1.553, 4.483, 0.294], [-3.106, 1.793, 0.294], [-7.765, 4.483, 2.193], [0.0, 1.793, 2.193], [-4.659, 4.483, 2.193], [-6.212, 1.793, 2.193], [-1.553, 4.483, 2.193], [-3.106, 1.793, 2.193], [-6.212, 5.38, 2.781], [-7.765, 2.69, 2.781], [-3.106, 5.38, 2.781], [-4.659, 2.69, 2.781], [0.0, 0.0, 2.781], [-1.553, 2.69, 2.781], [-6.211, 5.378, 4.686], [-7.766, 2.689, 4.686], [-3.105, 5.381, 4.689], [-4.658, 2.689, 4.686], [-0.002, -0.001, 4.686], [-1.555, 2.692, 4.689], [-7.766, 4.483, 5.263], [-0.002, 1.792, 5.263], [-4.657, 4.482, 5.263], [-6.212, 1.793, 5.261], [-1.554, 4.484, 5.27], [-3.106, 1.794, 5.271], [-0.004, 1.792, 7.172], [-4.655, 4.482, 7.172], [-6.212, 1.794, 7.169], [-1.554, 4.486, 7.187], [-7.766, 4.485, 7.173], [-3.106, 1.796, 7.19], [-7.768, 2.688, 7.733], [-6.207, -0.0, 7.734], [-3.111, 0.001, 7.75], [-1.547, 2.693, 7.751], [0.003, 0.004, 7.749], [-4.666, 2.693, 7.748], [-7.781, 2.678, 9.649], [-6.194, 5.368, 9.649], [-3.128, 5.383, 9.687], [-1.532, 2.695, 9.686], [0.007, -0.002, 9.679], [-4.678, 2.686, 9.676], [-7.754, 4.47, 10.247], [-3.116, 1.816, 10.249], [-6.23, 1.773, 10.269], [-1.549, 4.497, 10.271], [-9.307, 1.78, 10.311], [-4.67, 4.467, 10.308], [-7.06, 3.151, 12.397], [-7.16, 0.466, 12.404], [-2.466, 0.333, 12.347], [-2.416, 3.031, 12.402], [-0.111, 4.421, 12.886], [-4.775, 1.713, 12.855], [-4.782, 4.412, 12.983], [-0.116, 1.734, 12.982], [-1.226, 0.339, 14.051], [-3.714, 3.018, 14.079], [-5.839, 0.414, 14.084], [-8.376, 3.097, 14.096], [-7.026, 1.825, 15.01], [-7.183, 4.515, 15.007], [-2.373, 1.774, 15.01], [-2.538, 4.464, 15.006], [-4.908, 3.355, 15.891], [-0.248, 3.36, 15.887], [-9.316, 0.667, 15.877], [-4.658, 0.668, 15.893], [-7.478, 2.759, 17.572], [-2.818, 2.742, 17.565], [-6.744, 0.068, 17.576], [-2.079, 0.053, 17.56], [-5.561, 1.93, 17.394], [-0.895, 1.925, 17.373], [-8.662, 4.627, 17.383], [-3.999, 4.612, 17.381], [-0.484, 3.503, 18.79], [-5.125, 3.505, 18.809], [-9.096, 0.818, 18.804], [-4.414, 0.81, 18.793], [-7.501, 4.253, 20.112], [-2.768, 4.232, 20.119], [-6.721, 1.561, 20.11], [-2.131, 1.543, 20.122]]}, "structure_relaxed_in_r2scan": {"lattice_angstrom": [[0.0, 5.38, 0.0], [-9.318, 0.0, 0.0], [-0.124, -0.406, 36.552]], "species": ["Pd", "Pd", "B", "B", "Pd", "Pd", "B", "B", "Pd", "Pd", "Pd", "Pd", "Pd", "Pd", "Pd", "Pd", "B", "B", "B", "B", "N", "N", "N", "N", "N", "N", "Al", "Al", "Al", "Al", "Al", "Al", "N", "N", "N", "N", "N", "N", "Al", "Al", "Al", "Al", "Al", "Al", "N", "N", "N", "N", "N", "N", "Al", "Al", "Al", "Al", "Al", "Al", "N", "N", "N", "N", "N", "N", "Al", "Al", "Al", "Al", "Al", "Al", "N", "N", "N", "N", "N", "N", "Al", "Al", "Al", "Al", "Al", "Al", "N", "N", "N", "N", "N", "N", "Al", "Al", "Al", "Al", "Al", "Al", "N", "N", "N", "N", "N", "N", "Al", "Al", "Al", "Al", "Al", "Al", "N", "N", "N", "N", "N", "N", "Al", "Al", "Al", "Al", "Al", "Al", "N", "N", "N", "N", "N", "N", "Al", "Al", "Al", "Al", "Al", "Al", "Pd", "Pd", "Pd", "Pd", "Pd", "Pd", "Pd", "Pd", "B", "B", "B", "B", "Pd", "Pd", "Pd", "Pd", "Pd", "Pd", "Pd", "Pd", "Pd", "Pd", "Pd", "Pd", "B", "B", "B", "B", "Pd", "Pd", "Pd", "Pd", "Pd", "Pd", "Pd", "Pd"], "cartesian_positions_angstrom": [[-5.069, 0.052, -15.308], [-8.91, 2.741, -15.309], [-3.167, 0.84, -15.036], [-1.493, 3.53, -15.036], [-4.298, 2.768, -15.044], [-0.363, 0.078, -15.046], [-6.214, 3.568, -15.09], [-7.766, 0.879, -15.088], [-2.572, 4.744, -13.56], [-2.089, 2.054, -13.56], [-6.916, 2.186, -13.495], [-7.06, 4.876, -13.494], [-4.598, 0.996, -12.791], [-0.062, 3.686, -12.792], [-9.24, 0.971, -12.283], [-4.737, 3.66, -12.281], [-7.961, 2.585, -11.711], [-6.015, 5.275, -11.709], [-3.338, 5.202, -11.651], [-1.322, 2.514, -11.651], [-7.754, 2.697, -10.271], [-6.222, 0.007, -10.27], [-3.095, 5.362, -10.243], [-1.564, 2.673, -10.243], [-9.314, 0.015, -10.146], [-4.662, 2.705, -10.145], [-6.18, 1.819, -9.688], [-7.797, 4.508, -9.688], [-1.507, 4.499, -9.677], [-3.152, 1.809, -9.677], [-4.671, 4.444, -9.625], [-9.305, 1.754, -9.625], [-6.23, 1.785, -7.779], [-7.747, 4.475, -7.779], [-1.567, 4.473, -7.774], [-3.093, 1.784, -7.774], [-4.662, 4.505, -7.744], [-9.314, 1.815, -7.745], [-9.316, 5.375, -7.197], [-4.662, 2.686, -7.197], [-1.557, 2.692, -7.157], [-7.759, 2.696, -7.156], [-6.218, 0.006, -7.156], [-3.102, 5.382, -7.157], [-6.215, 5.382, -5.266], [-7.762, 2.692, -5.266], [-3.104, 5.38, -5.266], [-4.659, 2.689, -5.288], [0.001, -0.001, -5.288], [-1.556, 2.691, -5.266], [-7.768, 4.485, -4.676], [-0.0, 1.791, -4.681], [-4.659, 4.481, -4.681], [-6.209, 1.796, -4.676], [-1.55, 4.485, -4.677], [-3.109, 1.795, -4.677], [-7.765, 4.483, -2.781], [0.0, 1.793, -2.781], [-4.659, 4.483, -2.781], [-6.212, 1.793, -2.781], [-1.553, 4.483, -2.781], [-3.106, 1.793, -2.781], [-6.212, 5.38, -2.193], [-7.765, 2.69, -2.193], [-3.106, 5.38, -2.193], [-4.659, 2.69, -2.193], [0.0, 0.0, -2.193], [-1.553, 2.69, -2.193], [-6.212, 5.38, -0.294], [-7.765, 2.69, -0.294], [-3.106, 5.38, -0.294], [-4.659, 2.69, -0.294], [0.0, 0.0, -0.294], [-1.553, 2.69, -0.294], [-7.765, 4.483, 0.294], [0.0, 1.793, 0.294], [-4.659, 4.483, 0.294], [-6.212, 1.793, 0.294], [-1.553, 4.483, 0.294], [-3.106, 1.793, 0.294], [-7.765, 4.483, 2.193], [0.0, 1.793, 2.193], [-4.659, 4.483, 2.193], [-6.212, 1.793, 2.193], [-1.553, 4.483, 2.193], [-3.106, 1.793, 2.193], [-6.212, 5.38, 2.781], [-7.765, 2.69, 2.781], [-3.106, 5.38, 2.781], [-4.659, 2.69, 2.781], [0.0, 0.0, 2.781], [-1.553, 2.69, 2.781], [-6.21, 5.377, 4.676], [-7.766, 2.688, 4.676], [-3.104, 5.381, 4.679], [-4.656, 2.686, 4.676], [-0.001, -0.003, 4.677], [-1.554, 2.691, 4.679], [-7.766, 4.482, 5.27], [-0.002, 1.79, 5.271], [-4.655, 4.48, 5.27], [-6.21, 1.792, 5.268], [-1.553, 4.482, 5.28], [-3.104, 1.793, 5.281], [-0.003, 1.789, 7.165], [-4.652, 4.477, 7.163], [-6.209, 1.789, 7.161], [-1.553, 4.482, 7.182], [-7.766, 4.48, 7.165], [-3.103, 1.792, 7.185], [-7.766, 2.682, 7.75], [-6.205, -0.007, 7.749], [-3.11, -0.003, 7.776], [-1.545, 2.689, 7.778], [0.003, 0.001, 7.772], [-4.664, 2.689, 7.769], [-7.774, 2.669, 9.64], [-6.191, 5.357, 9.637], [-3.126, 5.378, 9.687], [-1.529, 2.693, 9.689], [0.009, -0.001, 9.675], [-4.675, 2.682, 9.671], [-7.752, 4.464, 10.264], [-3.116, 1.811, 10.283], [-6.224, 1.759, 10.288], [-1.543, 4.497, 10.309], [-9.3, 1.781, 10.349], [-4.669, 4.462, 10.341], [-7.09, 3.133, 12.408], [-7.152, 0.451, 12.421], [-2.458, 0.33, 12.399], [-2.442, 3.027, 12.427], [-0.124, 4.414, 12.866], [-4.781, 1.71, 12.842], [-4.8, 4.402, 12.963], [-0.119, 1.724, 12.97], [-1.187, 0.314, 14.103], [-3.745, 3.001, 14.11], [-5.808, 0.42, 14.113], [-8.41, 3.1, 14.12], [-7.03, 1.83, 14.994], [-7.191, 4.521, 14.985], [-2.342, 1.789, 15.003], [-2.579, 4.478, 15.004], [-4.939, 3.385, 15.93], [-0.264, 3.398, 15.917], [-9.294, 0.697, 15.919], [-4.647, 0.706, 15.922], [-7.491, 2.77, 17.568], [-2.845, 2.739, 17.568], [-6.739, 0.079, 17.565], [-2.063, 0.05, 17.567], [-5.567, 1.957, 17.451], [-0.926, 1.944, 17.399], [-8.666, 4.651, 17.443], [-3.98, 4.632, 17.406], [-0.5, 3.519, 18.806], [-5.127, 3.543, 18.83], [-9.102, 0.854, 18.827], [-4.409, 0.828, 18.807], [-7.517, 4.274, 20.097], [-2.766, 4.255, 20.141], [-6.711, 1.583, 20.096], [-2.144, 1.566, 20.142]]}}, {"contact_face": "(110)", "contact_strains_percent": [2.1, -1.9], "area_angstrom2": 75.2, "formula": "Al81B24N81Pd60", "electron_barrier_eV": 2.73, "hole_barrier_eV": 2.87, "interface_energy_J_per_m2": 2.08, "rough_electron_barrier_at_the_opposite_face_eV": 2.59, "k_mesh": [4, 4, 1], "largest_force_eV_per_angstrom": 0.036, "relaxation_settled": true, "thickest_mixed_layer_angstrom": 0.0, "contact_atoms": 84, "contact_atoms_over_3.6_angstrom_from_the_semiconductors": 55, "structure_from_the_learned_potential": {"lattice_angstrom": [[-1.553, 8.069, 0.0], [-9.318, 0.0, 0.0], [0.307, -0.998, 37.054]], "species": ["Pd", "Pd", "Pd", "Pd", "B", "B", "Pd", "Pd", "Pd", "Pd", "B", "Pd", "Pd", "Pd", "Pd", "Pd", "Pd", "Pd", "Pd", "B", "B", "B", "B", "B", "N", "N", "N", "N", "N", "N", "N", "N", "N", "Al", "Al", "Al", "Al", "Al", "Al", "Al", "Al", "Al", "N", "N", "N", "N", "N", "N", "N", "N", "N", "Al", "Al", "Al", "Al", "Al", "Al", "Al", "Al", "Al", "N", "N", "N", "N", "N", "N", "N", "N", "N", "Al", "Al", "Al", "Al", "Al", "Al", "Al", "Al", "Al", "N", "N", "N", "N", "N", "N", "N", "N", "N", "Al", "Al", "Al", "Al", "Al", "Al", "Al", "Al", "Al", "N", "N", "N", "N", "N", "N", "N", "N", "N", "Al", "Al", "Al", "Al", "Al", "Al", "Al", "Al", "Al", "N", "N", "N", "N", "N", "N", "N", "N", "N", "Al", "Al", "Al", "Al", "Al", "Al", "Al", "Al", "Al", "N", "N", "N", "N", "N", "N", "N", "N", "N", "Al", "Al", "Al", "Al", "Al", "Al", "Al", "Al", "Al", "N", "N", "N", "N", "N", "N", "N", "N", "N", "Al", "Al", "Al", "Al", "Al", "Al", "Al", "Al", "Al", "N", "N", "N", "N", "N", "N", "N", "N", "N", "Al", "Al", "Al", "Al", "Al", "Al", "Al", "Al", "Al", "Pd", "Pd", "Pd", "Pd", "Pd", "Pd", "Pd", "Pd", "B", "B", "Pd", "Pd", "Pd", "Pd", "B", "B", "Pd", "Pd", "Pd", "Pd", "Pd", "Pd", "B", "B", "Pd", "Pd", "Pd", "Pd", "B", "B", "Pd", "Pd", "Pd", "Pd", "Pd", "Pd", "B", "B", "Pd", "Pd", "Pd", "Pd", "B", "B", "Pd", "Pd", "Pd", "Pd", "Pd", "Pd", "B", "B", "Pd", "Pd", "Pd", "Pd", "B", "B", "Pd", "Pd"], "cartesian_positions_angstrom": [[-3.352, 1.748, -15.249], [-3.62, 7.38, -15.166], [-7.554, 3.293, -14.993], [-8.788, 5.776, -14.872], [-1.532, 7.367, -14.927], [-5.428, 3.296, -14.942], [-6.783, 7.575, -13.727], [-1.151, 3.431, -13.748], [-7.811, 0.232, -13.648], [-3.9, 4.046, -13.302], [-8.421, 4.333, -13.359], [-1.963, 5.961, -13.326], [-5.788, 2.088, -13.205], [-4.546, 6.639, -12.833], [-3.104, 1.494, -12.764], [-6.532, 4.794, -12.528], [-8.375, 2.615, -12.262], [-0.752, 0.384, -12.207], [-8.972, 5.937, -12.167], [-6.42, -0.196, -11.905], [-4.488, 2.706, -11.723], [-1.322, 2.376, -11.72], [-3.253, 5.443, -11.708], [-4.343, 8.068, -11.464], [-6.212, -0.004, -10.477], [-1.535, 2.703, -10.312], [-6.221, 5.347, -10.269], [-4.628, 2.706, -10.3], [-3.112, 5.362, -10.292], [-7.78, 2.674, -10.169], [-9.303, 5.407, -10.131], [-0.025, 0.004, -10.132], [-4.648, 8.044, -10.09], [-6.247, 1.794, -9.746], [-6.255, 7.093, -9.717], [-7.76, 4.472, -9.694], [-1.5, 4.496, -9.695], [-9.357, 7.179, -9.668], [-4.722, 4.512, -9.661], [-3.078, 1.816, -9.626], [-9.278, 1.77, -9.615], [-3.039, 7.154, -9.561], [-6.187, 1.775, -7.842], [-6.232, 7.177, -7.817], [-1.569, 4.476, -7.803], [-4.651, 4.474, -7.789], [-9.305, 7.201, -7.772], [-7.757, 4.479, -7.766], [-3.1, 1.806, -7.776], [-9.334, 1.802, -7.735], [-3.111, 7.143, -7.716], [-9.309, 5.382, -7.201], [-7.755, 2.692, -7.193], [-6.223, 5.378, -7.184], [-4.676, 8.062, -7.172], [-6.208, 0.004, -7.164], [-4.667, 2.685, -7.169], [-9.313, 0.005, -7.152], [-1.548, 2.701, -7.142], [-3.106, 5.354, -7.138], [-7.761, 8.072, -5.28], [-7.756, 2.684, -5.289], [-9.321, 5.379, -5.295], [-4.666, 8.07, -5.284], [-4.662, 2.687, -5.285], [-6.207, 5.384, -5.287], [0.0, -0.003, -5.266], [-1.557, 2.692, -5.264], [-3.108, 5.37, -5.263], [-9.317, 7.168, -4.678], [-9.312, 1.793, -4.677], [-1.548, 4.485, -4.668], [-6.213, 7.172, -4.672], [-6.214, 1.792, -4.671], [-7.765, 4.482, -4.69], [-3.108, 7.172, -4.676], [-3.109, 1.792, -4.671], [-4.665, 4.481, -4.671], [-9.318, 7.173, -2.781], [-9.318, 1.793, -2.781], [-1.553, 4.483, -2.781], [-6.212, 7.173, -2.781], [-6.212, 1.793, -2.781], [-7.765, 4.483, -2.781], [-3.106, 7.173, -2.781], [-3.106, 1.793, -2.781], [-4.659, 4.483, -2.781], [-7.765, 8.069, -2.193], [-7.765, 2.69, -2.193], [-9.318, 5.38, -2.193], [-4.659, 8.069, -2.193], [-4.659, 2.69, -2.193], [-6.212, 5.38, -2.193], [0.0, 0.0, -2.193], [-1.553, 2.69, -2.193], [-3.106, 5.38, -2.193], [-7.765, 8.069, -0.294], [-7.765, 2.69, -0.294], [-9.318, 5.38, -0.294], [-4.659, 8.069, -0.294], [-4.659, 2.69, -0.294], [-6.212, 5.38, -0.294], [0.0, 0.0, -0.294], [-1.553, 2.69, -0.294], [-3.106, 5.38, -0.294], [-9.318, 7.173, 0.294], [-9.318, 1.793, 0.294], [-1.553, 4.483, 0.294], [-6.212, 7.173, 0.294], [-6.212, 1.793, 0.294], [-7.765, 4.483, 0.294], [-3.106, 7.173, 0.294], [-3.106, 1.793, 0.294], [-4.659, 4.483, 0.294], [-9.318, 7.173, 2.193], [-9.318, 1.793, 2.193], [-1.553, 4.483, 2.193], [-6.212, 7.173, 2.193], [-6.212, 1.793, 2.193], [-7.765, 4.483, 2.193], [-3.106, 7.173, 2.193], [-3.106, 1.793, 2.193], [-4.659, 4.483, 2.193], [-7.765, 8.069, 2.781], [-7.765, 2.69, 2.781], [-9.318, 5.38, 2.781], [-4.659, 8.069, 2.781], [-4.659, 2.69, 2.781], [-6.212, 5.38, 2.781], [0.0, 0.0, 2.781], [-1.553, 2.69, 2.781], [-3.106, 5.38, 2.781], [-7.765, 8.071, 4.686], [-7.765, 2.691, 4.689], [-9.313, 5.38, 4.692], [-4.659, 8.065, 4.693], [-4.662, 2.692, 4.686], [-6.214, 5.379, 4.684], [0.001, 0.001, 4.693], [-1.55, 2.687, 4.688], [-3.107, 5.38, 4.686], [-9.314, 7.175, 5.264], [-9.313, 1.795, 5.265], [-1.553, 4.483, 5.254], [-6.218, 7.168, 5.264], [-6.214, 1.793, 5.263], [-7.759, 4.483, 5.27], [-3.103, 7.17, 5.265], [-3.11, 1.794, 5.254], [-4.663, 4.486, 5.261], [-3.114, 1.796, 7.162], [-1.553, 4.479, 7.16], [-4.664, 4.491, 7.172], [-6.222, 7.167, 7.177], [-6.218, 1.793, 7.178], [-9.313, 7.177, 7.181], [-3.096, 7.167, 7.191], [-7.753, 4.484, 7.192], [-9.307, 1.798, 7.194], [-4.669, 8.068, 7.708], [-1.561, 2.69, 7.72], [-9.321, 5.377, 7.725], [-4.671, 2.699, 7.731], [-9.305, 0.003, 7.734], [-3.105, 5.359, 7.739], [-6.209, 0.006, 7.761], [-7.751, 2.698, 7.76], [-6.203, 5.385, 7.779], [-3.104, 0.001, 9.617], [-1.563, 2.669, 9.641], [-9.34, 5.377, 9.631], [-4.673, 2.708, 9.644], [-3.091, 5.342, 9.678], [-6.222, 0.023, 9.694], [-9.309, 0.015, 9.701], [-7.746, 2.708, 9.716], [-6.187, 5.383, 9.731], [-3.097, 7.154, 10.14], [-3.15, 1.776, 10.199], [-9.347, 1.81, 10.215], [-9.325, 7.149, 10.26], [-1.544, 4.452, 10.293], [-7.784, 4.569, 10.286], [-6.2, 7.196, 10.324], [-4.634, 4.466, 10.336], [-6.152, 1.797, 10.362], [-7.901, 2.78, 12.032], [-4.222, 6.86, 12.222], [-7.944, 6.685, 12.297], [-2.573, 2.74, 12.346], [-4.513, 0.671, 12.538], [-9.895, 4.596, 12.674], [-1.494, 7.168, 12.748], [-5.32, 3.226, 12.807], [-7.791, 4.733, 13.017], [-2.387, 0.742, 13.056], [-7.045, 0.822, 13.692], [-3.193, 4.942, 13.709], [-0.495, 1.61, 13.659], [-5.962, 5.63, 13.823], [-1.521, 5.917, 14.474], [-5.506, 1.889, 14.597], [-7.636, 3.402, 14.65], [-3.743, 7.568, 14.776], [-3.384, 1.966, 14.822], [-8.742, 5.963, 14.843], [-1.169, 3.795, 15.323], [-6.588, 7.843, 15.344], [-8.998, 2.05, 15.64], [-5.076, 6.097, 15.729], [-5.02, 3.825, 15.772], [-10.417, 7.853, 15.708], [-6.754, 1.555, 16.422], [-2.874, 5.597, 16.403], [-2.901, 3.31, 16.467], [-8.324, 7.347, 16.488], [-1.392, 1.468, 16.741], [-6.832, 5.514, 16.838], [-4.708, 7.356, 17.431], [-8.572, 3.334, 17.372], [-4.175, 1.904, 17.589], [-9.609, 5.932, 17.567], [-6.44, 3.505, 17.54], [-2.558, 7.551, 17.504], [-7.425, 7.725, 18.403], [-1.976, 3.666, 18.367], [-4.741, 4.555, 18.449], [-8.604, 0.495, 18.417], [-4.118, 0.636, 19.311], [-9.585, 4.678, 19.288], [-6.434, 2.287, 19.283], [-2.541, 6.312, 19.226], [-7.465, 4.858, 19.534], [-1.991, 0.902, 19.372], [-9.197, 2.663, 20.06], [-5.39, 6.693, 20.096], [-7.742, 0.895, 20.341], [-3.881, 4.972, 20.376], [-3.926, 2.759, 20.412], [-9.306, 6.673, 20.418], [-5.678, 0.326, 21.088], [-1.727, 4.317, 21.051], [-1.586, 2.087, 21.194], [-7.093, 6.112, 21.255], [-0.042, 0.41, 21.653], [-5.482, 4.479, 21.783]]}, "structure_relaxed_in_r2scan": {"lattice_angstrom": [[-1.553, 8.069, 0.0], [-9.318, 0.0, 0.0], [0.296, -0.934, 37.0]], "species": ["Pd", "Pd", "Pd", "Pd", "B", "B", "Pd", "Pd", "Pd", "Pd", "B", "Pd", "Pd", "Pd", "Pd", "Pd", "Pd", "Pd", "Pd", "B", "B", "B", "B", "B", "N", "N", "N", "N", "N", "N", "N", "N", "N", "Al", "Al", "Al", "Al", "Al", "Al", "Al", "Al", "Al", "N", "N", "N", "N", "N", "N", "N", "N", "N", "Al", "Al", "Al", "Al", "Al", "Al", "Al", "Al", "Al", "N", "N", "N", "N", "N", "N", "N", "N", "N", "Al", "Al", "Al", "Al", "Al", "Al", "Al", "Al", "Al", "N", "N", "N", "N", "N", "N", "N", "N", "N", "Al", "Al", "Al", "Al", "Al", "Al", "Al", "Al", "Al", "N", "N", "N", "N", "N", "N", "N", "N", "N", "Al", "Al", "Al", "Al", "Al", "Al", "Al", "Al", "Al", "N", "N", "N", "N", "N", "N", "N", "N", "N", "Al", "Al", "Al", "Al", "Al", "Al", "Al", "Al", "Al", "N", "N", "N", "N", "N", "N", "N", "N", "N", "Al", "Al", "Al", "Al", "Al", "Al", "Al", "Al", "Al", "N", "N", "N", "N", "N", "N", "N", "N", "N", "Al", "Al", "Al", "Al", "Al", "Al", "Al", "Al", "Al", "N", "N", "N", "N", "N", "N", "N", "N", "N", "Al", "Al", "Al", "Al", "Al", "Al", "Al", "Al", "Al", "Pd", "Pd", "Pd", "Pd", "Pd", "Pd", "Pd", "Pd", "B", "B", "Pd", "Pd", "Pd", "Pd", "B", "B", "Pd", "Pd", "Pd", "Pd", "Pd", "Pd", "B", "B", "Pd", "Pd", "Pd", "Pd", "B", "B", "Pd", "Pd", "Pd", "Pd", "Pd", "Pd", "B", "B", "Pd", "Pd", "Pd", "Pd", "B", "B", "Pd", "Pd", "Pd", "Pd", "Pd", "Pd", "B", "B", "Pd", "Pd", "Pd", "Pd", "B", "B", "Pd", "Pd"], "cartesian_positions_angstrom": [[-3.353, 1.659, -15.194], [-3.639, 7.312, -15.127], [-7.546, 3.209, -14.926], [-8.797, 5.667, -14.857], [-1.567, 7.337, -14.842], [-5.419, 3.225, -14.887], [-6.807, 7.498, -13.703], [-1.121, 3.362, -13.724], [-7.811, 0.202, -13.696], [-3.946, 4.024, -13.317], [-8.469, 4.264, -13.306], [-1.952, 5.874, -13.287], [-5.783, 2.001, -13.131], [-4.555, 6.595, -12.796], [-3.097, 1.556, -12.688], [-6.562, 4.721, -12.505], [-8.363, 2.531, -12.232], [-0.818, 0.347, -12.267], [-8.931, 5.984, -12.177], [-6.415, -0.149, -11.879], [-4.516, 2.724, -11.702], [-1.286, 2.387, -11.717], [-3.237, 5.416, -11.715], [-4.37, 8.064, -11.478], [-6.215, 0.015, -10.43], [-1.52, 2.698, -10.291], [-6.22, 5.356, -10.221], [-4.634, 2.719, -10.266], [-3.11, 5.358, -10.285], [-7.784, 2.686, -10.115], [-9.3, 5.42, -10.113], [-0.032, 0.015, -10.102], [-4.654, 8.047, -10.088], [-6.247, 1.81, -9.726], [-6.261, 7.102, -9.707], [-7.764, 4.484, -9.686], [-1.491, 4.499, -9.698], [-9.363, 7.19, -9.667], [-4.718, 4.52, -9.652], [-3.076, 1.822, -9.64], [-9.28, 1.772, -9.602], [-3.042, 7.154, -9.576], [-6.185, 1.78, -7.809], [-6.232, 7.186, -7.795], [-1.568, 4.479, -7.788], [-4.649, 4.477, -7.766], [-9.303, 7.205, -7.752], [-7.758, 4.485, -7.74], [-3.096, 1.806, -7.768], [-9.337, 1.805, -7.708], [-3.116, 7.142, -7.71], [-9.31, 5.388, -7.205], [-7.755, 2.695, -7.196], [-6.221, 5.385, -7.188], [-4.674, 8.065, -7.176], [-6.208, 0.009, -7.159], [-4.661, 2.688, -7.168], [-9.316, 0.005, -7.163], [-1.55, 2.706, -7.142], [-3.104, 5.357, -7.14], [-7.761, 8.074, -5.266], [-7.755, 2.686, -5.28], [-9.323, 5.382, -5.285], [-4.664, 8.074, -5.277], [-4.661, 2.689, -5.275], [-6.205, 5.387, -5.279], [-0.002, -0.002, -5.262], [-1.558, 2.696, -5.255], [-3.106, 5.373, -5.255], [-9.318, 7.171, -4.684], [-9.312, 1.795, -4.685], [-1.548, 4.488, -4.672], [-6.212, 7.174, -4.678], [-6.214, 1.794, -4.675], [-7.765, 4.484, -4.697], [-3.108, 7.174, -4.682], [-3.108, 1.795, -4.675], [-4.663, 4.483, -4.677], [-9.318, 7.173, -2.781], [-9.318, 1.793, -2.781], [-1.553, 4.483, -2.781], [-6.212, 7.173, -2.781], [-6.212, 1.793, -2.781], [-7.765, 4.483, -2.781], [-3.106, 7.173, -2.781], [-3.106, 1.793, -2.781], [-4.659, 4.483, -2.781], [-7.765, 8.069, -2.193], [-7.765, 2.69, -2.193], [-9.318, 5.38, -2.193], [-4.659, 8.069, -2.193], [-4.659, 2.69, -2.193], [-6.212, 5.38, -2.193], [0.0, 0.0, -2.193], [-1.553, 2.69, -2.193], [-3.106, 5.38, -2.193], [-7.765, 8.069, -0.294], [-7.765, 2.69, -0.294], [-9.318, 5.38, -0.294], [-4.659, 8.069, -0.294], [-4.659, 2.69, -0.294], [-6.212, 5.38, -0.294], [0.0, 0.0, -0.294], [-1.553, 2.69, -0.294], [-3.106, 5.38, -0.294], [-9.318, 7.173, 0.294], [-9.318, 1.793, 0.294], [-1.553, 4.483, 0.294], [-6.212, 7.173, 0.294], [-6.212, 1.793, 0.294], [-7.765, 4.483, 0.294], [-3.106, 7.173, 0.294], [-3.106, 1.793, 0.294], [-4.659, 4.483, 0.294], [-9.318, 7.173, 2.193], [-9.318, 1.793, 2.193], [-1.553, 4.483, 2.193], [-6.212, 7.173, 2.193], [-6.212, 1.793, 2.193], [-7.765, 4.483, 2.193], [-3.106, 7.173, 2.193], [-3.106, 1.793, 2.193], [-4.659, 4.483, 2.193], [-7.765, 8.069, 2.781], [-7.765, 2.69, 2.781], [-9.318, 5.38, 2.781], [-4.659, 8.069, 2.781], [-4.659, 2.69, 2.781], [-6.212, 5.38, 2.781], [0.0, 0.0, 2.781], [-1.553, 2.69, 2.781], [-3.106, 5.38, 2.781], [-7.764, 8.07, 4.68], [-7.765, 2.691, 4.682], [-9.312, 5.378, 4.684], [-4.658, 8.064, 4.685], [-4.661, 2.692, 4.678], [-6.213, 5.377, 4.677], [0.002, -0.001, 4.684], [-1.548, 2.685, 4.681], [-3.105, 5.378, 4.679], [-9.314, 7.172, 5.273], [-9.311, 1.792, 5.277], [-1.551, 4.481, 5.261], [-6.216, 7.165, 5.271], [-6.213, 1.793, 5.27], [-7.758, 4.481, 5.281], [-3.101, 7.169, 5.273], [-3.109, 1.794, 5.26], [-4.662, 4.486, 5.271], [-3.114, 1.796, 7.154], [-1.55, 4.476, 7.152], [-4.662, 4.488, 7.168], [-6.22, 7.163, 7.167], [-6.216, 1.794, 7.168], [-9.314, 7.171, 7.175], [-3.094, 7.164, 7.181], [-7.752, 4.48, 7.19], [-9.303, 1.791, 7.19], [-4.668, 8.066, 7.724], [-1.558, 2.687, 7.735], [-9.32, 5.37, 7.751], [-4.67, 2.697, 7.752], [-9.305, -0.007, 7.766], [-3.1, 5.357, 7.76], [-6.207, 0.004, 7.771], [-7.747, 2.694, 7.788], [-6.2, 5.382, 7.805], [-3.106, 0.006, 9.601], [-1.557, 2.669, 9.628], [-9.337, 5.371, 9.636], [-4.671, 2.706, 9.643], [-3.082, 5.339, 9.664], [-6.217, 0.023, 9.665], [-9.309, -0.003, 9.706], [-7.739, 2.708, 9.715], [-6.182, 5.388, 9.726], [-3.114, 7.145, 10.185], [-3.145, 1.774, 10.22], [-9.348, 1.799, 10.221], [-9.301, 7.145, 10.288], [-1.543, 4.448, 10.328], [-7.775, 4.578, 10.33], [-6.2, 7.203, 10.364], [-4.626, 4.469, 10.359], [-6.142, 1.78, 10.382], [-7.938, 2.726, 12.039], [-4.212, 6.874, 12.278], [-7.964, 6.696, 12.339], [-2.604, 2.76, 12.358], [-4.521, 0.677, 12.561], [-9.876, 4.581, 12.702], [-1.499, 7.173, 12.854], [-5.358, 3.241, 12.858], [-7.723, 4.723, 12.964], [-2.364, 0.766, 13.051], [-7.048, 0.827, 13.724], [-3.173, 4.933, 13.74], [-0.506, 1.638, 13.716], [-5.959, 5.655, 13.838], [-1.525, 5.908, 14.537], [-5.491, 1.887, 14.58], [-7.66, 3.45, 14.65], [-3.756, 7.589, 14.814], [-3.364, 1.981, 14.828], [-8.735, 6.007, 14.847], [-1.152, 3.832, 15.368], [-6.582, 7.871, 15.373], [-8.974, 2.059, 15.675], [-5.071, 6.102, 15.741], [-5.017, 3.827, 15.765], [-10.419, 7.873, 15.735], [-6.758, 1.592, 16.432], [-2.893, 5.621, 16.424], [-2.93, 3.329, 16.476], [-8.345, 7.369, 16.499], [-1.401, 1.483, 16.744], [-6.844, 5.513, 16.806], [-4.735, 7.366, 17.451], [-8.586, 3.338, 17.4], [-4.193, 1.893, 17.596], [-9.628, 5.918, 17.558], [-6.447, 3.52, 17.554], [-2.567, 7.58, 17.506], [-7.455, 7.699, 18.398], [-2.006, 3.663, 18.359], [-4.744, 4.572, 18.431], [-8.601, 0.529, 18.426], [-4.144, 0.624, 19.3], [-9.6, 4.682, 19.271], [-6.447, 2.304, 19.291], [-2.565, 6.343, 19.205], [-7.473, 4.874, 19.504], [-2.006, 0.91, 19.37], [-9.216, 2.678, 20.076], [-5.41, 6.683, 20.091], [-7.744, 0.894, 20.359], [-3.892, 4.972, 20.368], [-3.905, 2.767, 20.421], [-9.324, 6.668, 20.421], [-5.679, 0.333, 21.069], [-1.733, 4.366, 21.013], [-1.671, 2.134, 21.144], [-7.13, 6.129, 21.245], [-0.1, 0.415, 21.6], [-5.516, 4.47, 21.769]]}}], "run_times": ["structure search with the learned potential PET-MAD, 2 runs (164 to 246 atoms): 1,047 to 1,384 s each on 16 vCPUs (AMD EPYC).", "r²SCAN relaxation in our DFT code, 2 runs (164 to 246 atoms): 400 to 405 s each on 16 vCPUs (AMD EPYC).", "r²SCAN single point in our DFT code (164 atoms): 904 s on 16 vCPUs (AMD EPYC).", "r²SCAN single point in our DFT code (246 atoms): 374 s on 16 vCPUs (AMD EPYC)."]}